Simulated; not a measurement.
{"formula": "KY3F10", "space_group": "Fm-3m", "property": "point defect", "of": {"defect": "Ba on K's site"}, "method": {"name": "r²SCAN supercell at one k-point, searched from several starting structures in PBEsol, corrected for its size, and set against HSE06's band edges", "program": "VASP 6.6.1, with our DFT code for the band edges and the permittivity, and pydefect 0.10.1 for the correction"}, "notes": ["Charges from +1 to −1 were calculated, in a supercell of 112 atoms whose images lie 11.5 Å apart. There, at one mean-value k-point, away from Γ, VASP relaxed nine defect structures with PBEsol, and then, with r²SCAN, the best at each charge that the defect held. A relaxation stops, often at its first step in the second functional, once it is predicted to gain under 4 meV more in the first or 8 meV in the second, and that gain is counted. One that runs out of steps may have up to 50 meV left. The size correction (after Kumagai and Oba) uses a static permittivity of 9.4.", "The remaining notes are on the crystal's structure and ground state.", "The gap of a halide in r²SCAN is typically 25 to 35% too narrow, by our tests."], "caution": "Some of these results are doubtful; see the notes after them.", "values": {"host_band_gap_eV": 9.16, "stable_charges": null, "transition_levels": [{"charges": "+1/0", "above_valence_band_eV": null, "below_conduction_band_eV": null}, {"charges": "0/-1", "above_valence_band_eV": null, "below_conduction_band_eV": null}], "formation_energy_with_fermi_level_at_valence_band_top_eV": {"+1": -7.44, "0": null, "-1": 8.57}, "formation_energy_with_fermi_level_in_mid_gap_eV": -2.86, "growth_for_these_energies": {"favours_the_defect": "most", "chemical_potentials_from_elements_at_0_K_eV": {"Ba": -0.9, "K": -0.4}, "in_equilibrium_with": ["elemental Y", "solid YF₃ from the Materials Project", "solid BaY₂F₈ from the Materials Project"]}, "unpaired_electrons": {"+1": 0, "0": 1, "-1": 0}}, "structure": {"cell": {"a": 11.54}, "sites": [["K", "8c", 0.25, 0.25, 0.25], ["Y", "24e", 0.2599, 0, 0], ["F", "32f", 0.3879, 0.3879, 0.3879], ["F", "48h", 0, 0.1659, 0.1659]], "relaxed_in": "r²SCAN", "starting_structure": "a measured one from the Crystallography Open Database"}, "ground_state": {"method": "r²SCAN", "program": "our DFT code", "energy_above_hull_meV_per_atom": 0, "magnetic_order": "none"}, "notes_on_the_results": {"notes": ["Aligned by the mean electrostatic potential, HSE06's valence-band top lies 1.06 eV below r²SCAN's, and its conduction-band bottom 0.46 eV above r²SCAN's, whose gap is 7.64 eV with the supercell's settings. Unless it is said below, a deep level stays put while those edges move, so its depth changes by that edge's shift.", "The charges' crossing (+1/−1) lies 8.01 eV above the valence-band top.", "At a charge of +1, it has 16 F at 2.69 to 3.14 Å, where K had 16 F at 2.76 to 3.19 Å. At a charge of −1, it has 16 F at 2.69 to 3.18 Å, where K had 16 F at 2.76 to 3.19 Å. At a charge of 0 the defect has the localised electron. 28% of its orbital is on one Y, with 40% in all on four more Y nearby. The first Y's 8 bonds to F, of 2.19 to 2.38 Å, lengthen by between 0.00 and 0.21 Å. The Y moves 0.31 Å relative to those neighbours.", "The following capture's numbers are only for information, and aren't settled, since the energy of one of its two charges isn't. At a charge of 0 the defect can capture a hole from the valence-band top, which frees 7.88 eV. The atoms then move, by 4.4 amu^½ Å in mass-weighted distance, and give 3.01 eV to phonons, so the emission peaks at 4.87 eV. Of that relaxation, 0.49 eV is the correction for the cell's size, mostly for the ions' polarisation beyond it. The motion and its forces are only those within the cell. By the forces that set off that motion, the phonons' mean energy is 37 meV, and so the Huang–Rhys factor is 81. That makes the band 0.79 eV wide at half its height in the cold, and 1.00 eV at 300 K. The two states' parabolas cross 2.0 eV up, which is the classical barrier to capture without light. Any error in HSE06's gap passes into these energies.", "At a charge of 0 the electron is loosely trapped. In our tests such ones came out up to 1.1 eV deeper than in HSE06, so that charge's energy and levels aren't settled.", "These numbers aren't settled, and are only for information. The charges that came out stable are +1, 0 and −1. With the Fermi level at the valence-band top, the formation energy came out at 0.43 eV at a charge of 0. A localised carrier's energy is from an orbital of the distorted cell without it, and moves with its band edge from r²SCAN to HSE06. Counted from the valence-band top, the runs put the level (+1/0) at 7.88 eV and the level (0/−1) at 8.14 eV.", "F₂ is taken as no richer than at 1000 K and 1 bar, and all else is at 0 K. With the Fermi level less than 7.44 eV above the valence-band top, or less than 0.59 eV below the conduction-band bottom, its energy is below zero, so it would form until it had pushed the Fermi level back.", "Only the nearest neighbours are listed, so longer bonds may be left out. HSE06 often makes so wide a gap too narrow, by a few tenths of an eV or, in the widest, by over 2 eV, so levels may lie further from one edge or both than is given, and one just inside the true gap may be missed. The edges' error also passes into the formation energies of charged states, and of those with a shallow or localised carrier."], "on_the_method": {"known_error": "Twenty donors' levels were 0.15 eV from measured ones on average, but the seven deeper than 0.1 eV were 0.4 off and the worst 1.4; formation energies were 0.5 eV off for Schottky and Frenkel pairs, nearly all in halides, and a like calculation of neutral oxygen vacancies was 0.8 eV off."}}, "run_times": {"this_property": ["Our DFT code, r²SCAN single point (28 atoms, 3×3×3 k-mesh): 7 s on 4 vCPUs (AMD EPYC).", "Our DFT code, HSE06 single point (28 atoms, 16 k-points): 31 s on 16 vCPUs (AMD EPYC).", "Our DFT code, r²SCAN single point with band energies (28 atoms, 4×4×4 k-mesh, bands at 4 k-points): 10 s on 4 vCPUs (AMD EPYC).", "Our DFT code, r²SCAN DFPT Γ-point phonons, permittivity and Born charges with their ground state (28 atoms, 3×3×3 k-mesh, further k-points of its own for the field's response): 38 s on 16 vCPUs (AMD EPYC).", "pydefect, finite-size charge corrections, 13 runs: 2 to 4 s each on 4 vCPUs, summing to 33 s.", "Its runs, timed or not, include those on the perfect crystal, and any on an element, but not those behind its hull of competing phases."]}}